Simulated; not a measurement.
{"formula": "Ca3PbBr6Cl2", "space_group": "C2/m", "property": "orbital make-up of the electronic states", "method": {"name": "r²SCAN+rVV10, with Löwdin's projections of the states", "program": "our DFT code", "known_error": "In our tests on 61 crystals, our DFT code and VASP agreed within 0.05 eV on a centre and 1 point on a share nine times in ten, but another choice of orbitals often changes a share by 10 to 60% of itself, and typically moves a centre by 0.1 eV, or by 0.3 for an early metal's d and 0.7 for a metal's p."}, "notes": ["Our DFT code projects the states on free atoms' orbitals, made orthogonal by Löwdin's method, and our own script averages over energy, so counts and shares are approximate.", "A shell's centre is the mean energy of the middle 80% of its filled states, over all its element's atoms, and its marks are the means around their 10% and 90% points. Its count includes its share of the bonds, so a formally empty shell has one too.", "Energies are from the valence-band top, and states are counted down to −17 eV. A shell may have gaps between its marks, so its centre is a mean and needn't be a level. Weight in a distant band can pull a mark far out, and the centre too.", "The shares of the highest filled and the lowest empty state are means over any states that are degenerate with them. Those within 0.3 eV can differ, since a flatter band nearby can outweigh that state.", "The rest of the states lies in shells that aren't named, such as most elements' outer s, or in no orbital, as between the atoms. Most metals' empty p shells aren't projected on, so their neighbours' counts and shares take in part of that weight.", "The empty d shell of Ca is projected on for the shares, and not for the counts.", "The d shell of Ca is wide enough to take in part of the neighbours' states, so its weight in the filled states can be too high.", "These states are calculated without spin–orbit coupling, which would split Br 4p and Pb 6p.", "The remaining notes are on the crystal's structure and ground state.", "Without spin–orbit coupling, the gap in r²SCAN+rVV10 of a halide of Tl or Pb is typically about 10% too narrow.", "With spin–orbit coupling a gap in r²SCAN+rVV10 is usually too narrow, so it needn't be nearer the real one than the gap without."], "values": {"filled_shells": {"Pb 6s": {"electrons_per_atom": 2.0, "centre_eV": -6.24, "lower_mark_eV": -7.7, "upper_mark_eV": -0.3}, "Pb 6p": {"electrons_per_atom": 1.4, "centre_eV": null, "lower_mark_eV": null, "upper_mark_eV": -1.9}, "Br 4p": {"electrons_per_atom": 5.6, "centre_eV": -1.71, "lower_mark_eV": -2.9, "upper_mark_eV": -0.7}, "Cl 3p": {"electrons_per_atom": 5.8, "centre_eV": -2.24, "lower_mark_eV": -3.1, "upper_mark_eV": -1.3}}, "shares_within_0.3_eV_of_the_valence_band_top_percent": {"Br 4p": 76, "Pb 6s": 19, "Ca 3d": 3, "Cl 3p": 2, "the rest": 1}, "shares_within_0.3_eV_of_the_conduction_band_bottom_percent": {"Pb 6p": 61, "Br 4p": 13, "Ca 3d": 12, "the rest": 14}, "shares_of_the_highest_filled_state_percent": {"Br 4p": 80, "Pb 6s": 18, "Cl 3p": 1, "the rest": 1}, "shares_of_the_lowest_empty_state_percent": {"Pb 6p": 65, "Ca 3d": 11, "Br 4p": 9, "Cl 3p": 1, "the rest": 14}}, "structure": {"cell": {"a": 14.405, "b": 8.402, "c": 6.266, "beta": 94.19}, "sites": [["Ca", "2a", 0, 0, 0], ["Ca", "4f", 0.25, 0.25, 0.5], ["Pb", "2d", 0, 0.5, 0.5], ["Br", "4i", 0.3337, 0, 0.7578], ["Br", "8j", 0.0946, 0.2426, 0.7676], ["Cl", "4i", 0.1638, 0, 0.2704]], "relaxed_in": "r²SCAN+rVV10", "starting_structure": "a calculated one from the Alexandria database"}, "ground_state": {"method": "r²SCAN+rVV10", "program": "our DFT code", "energy_above_hull_meV_per_atom": 36, "magnetic_order": "none"}, "notes_on_the_results": {"notes": ["Part of Pb 6p lies far down, among the s bands, which pull its lower mark down to −13.9 eV, and can pull its centre too, which comes out at −3.87 eV, so neither is given as a value."]}, "run_times": {"this_property": ["Our DFT code, r²SCAN+rVV10 single point with density of states, 2 runs (12 atoms, 4×4×4 k-mesh, 576-point k-mesh for the density of states): 41 to 54 s each on 16 vCPUs (Intel Xeon).", "Of these, the runs added for the analysis of the shells (methods run: r²SCAN+rVV10) used 14 vCPU-minutes.", "Of these, the runs added for the analysis of the band edges (methods run: r²SCAN+rVV10) used 11 vCPU-minutes.", "A calculation may also rest on runs that weren't added for it."]}}